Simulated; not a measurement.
{"property": "XPS core-level shifts at a defect", "host": "monoclinic HfO₂", "formula": "HfO2", "space_group": "P2_1/c", "defect": "an interstitial N next to an interstitial N", "symbol": "N_i–N_i(-2)", "charge": -2, "series": ["Core-level shifts of N in monoclinic HfO₂", "Core-level shifts of the host's atoms around an interstitial guest next to an interstitial N in monoclinic HfO₂"], "method": "Every value is calculated by DFT, and not measured, in the plane-wave PAW program VASP 6.6.1. The cell has 144 sites, on a lattice from r²SCAN in our DFT code, with one mean-value k-point, a cutoff of 410 eV and the PAW files Hf_sv_GW, N and O. The start is the lowest state of this charge in an earlier search of many sites, shapes and spins, in r²SCAN and HSE06. Its relaxation is in the meta-GGA r²SCAN, as a closed shell. That state's bonds, charges and core levels are used to choose at most three atoms, within 5.5 Å of the defect. On that structure, r²SCAN, the screened hybrid HSE06 and the GGA PBEsol give each one's binding energy as the difference of two total energies (ΔSCF), without and with a whole core hole. Its electron leaves the cell, the valence electrons relax, and the atoms and the other core electrons are held. The hole has no spin, and there is no spin–orbit coupling. Such an energy holds a constant of the PAW file, so only its shift is given, from a reference in the same supercell. Our own code aligns each cell with the perfect one by its far atoms' core levels, and takes out the potential of a charged defect's images, as Kumagai and Oba's point charges (Phys. Rev. B 89, 195205) in the crystal's calculated static permittivity. Bader charges are from critic2, with the smooth valence density summed in the whole density's basins, so they can differ from all-electron ones. The warm-ups start from neutral atoms' density, which in a charged cell draws a harmless warning from VASP's mixer (BRMIX).", "definitions": "A positive shift is to a higher binding energy. It's that between two peaks of one sample, with one Fermi level, in the limit of few defects. A defect that moves the Fermi level also moves all the peaks together, which isn't counted. A charged defect's own potential is counted, with no screening by free carriers or by a nearby defect of the other sign. The initial-state part is from the Kohn–Sham core level in the ground state, and the screening part is the rest, which is negative where the electrons screen the hole better than at the reference. The final state is the one that an SCF with a closed shell reached, and there are no satellites, widths or intensities. Few atoms lie beside a dilute defect, so a shift doesn't show that its peak could be seen. A small v is a vacancy.", "lab_check": "This method missed its lab check, whose mark was a mean miss of 25%. On 36 shifts of a host's atom with one or two known bonds changed, r²SCAN's mean miss was 0.63 eV, or 56% of the measured shifts' mean size (59% in HSE06 and 52% in PBEsol). Of the 34 that were measured at 0.3 eV or more, it gave 33 the right sign and 1 almost no shift, but it gave the smaller shift of Si–H in silicon the wrong sign. All are lines of O, C, Si, Ge or As, so no metal's line was checked, and none was measured at a lone defect in a bulk crystal. They are of the same bond at a surface, at an interface or in a film, where its strain, screening and charge differ. Our shift was too large in 13 of the 14 where our defect was charged (mostly O–H), and too small in 15 of the 22 where it was neutral. On 6 shifts between two forms of a guest, mostly in heavily doped or implanted samples, r²SCAN's mean miss was 2.55 eV (89%), with every sign right. Most of that miss is from two shifts in SiO₂ between forms of opposite charge, which it made about 2.5 times too large.", "known_error": "In our tests in r²SCAN, a cell about twice as large moved 35 shifts at 16 charged defects by a mean 0.02 eV (1.5% of their mean size) and at most 0.08, and 12 shifts at 6 neutral ones by a mean 0.04 eV (6%) and at most 0.15, at a deep defect in silicon. A cutoff of 600 eV with harder PAW files for the light elements moved 20 shifts by a mean 0.01 eV (0.7%). Like atoms' core levels in the perfect cells differ by up to 0.04 eV, and mostly by under 0.01, so a shift of under 0.1 eV means little. Searching 61 defects again, with three times the random moves, found a lower state at 7 of their 183 stable charges (4%).", "lines": [{"line": "N 1s", "atom": "N1", "which": "the defect's own N", "neighbours_in_r²SCAN": "1 N at 1.24 Å and 3 Hf at 2.19 to 2.60 Å", "Bader_charge_in_r²SCAN_e": -0.55, "against": "the line of N_O(-1) in the same crystal", "shift_eV": {"r²SCAN": 3.01, "HSE06": 3.16, "PBEsol": 2.82}, "agreement_between_methods": "The three methods agree on the sign. They span 0.34 eV, or 11% of their mean size.", "parts_in_r²SCAN_eV": {"initial_state": 2.89, "screening": 0.12}, "alignment_and_images_included_in_r²SCAN_eV": -0.07, "reference_sites_in_r²SCAN": [{"neighbours": "4 Hf at 2.10 to 2.17 Å and 4 O at 2.57 to 2.70 Å", "Bader_charge_e": -1.7}]}, {"line": "N 1s", "atom": "N3", "which": "the defect's own N", "neighbours_in_r²SCAN": "1 N at 1.24 Å and 4 Hf at 2.30 to 2.43 Å", "Bader_charge_in_r²SCAN_e": -0.69, "against": "the line of N_O(-1) in the same crystal", "shift_eV": {"r²SCAN": 2.67, "HSE06": 2.77, "PBEsol": 2.56}, "agreement_between_methods": "The three methods agree on the sign. They span 0.21 eV, or 8% of their mean size.", "parts_in_r²SCAN_eV": {"initial_state": 2.65, "screening": 0.02}, "alignment_and_images_included_in_r²SCAN_eV": -0.07, "reference_sites_in_r²SCAN": [{"neighbours": "4 Hf at 2.10 to 2.17 Å and 4 O at 2.57 to 2.70 Å", "Bader_charge_e": -1.7}]}, {"line": "O 1s", "atom": "O2", "which": "part of the defect itself, on no site of O's own or sharing one", "neighbours_in_r²SCAN": "4 Hf at 2.10 to 2.57 Å, 2 N at 2.31 to 2.65 Å and 3 O at 2.39 to 2.56 Å", "Bader_charge_in_r²SCAN_e": -1.29, "against": "the mean line of O's sites in the perfect crystal", "shift_eV": {"r²SCAN": -1.43, "HSE06": -1.45, "PBEsol": -1.33}, "agreement_between_methods": "The three methods agree on the sign. They span 0.12 eV, or 9% of their mean size.", "parts_in_r²SCAN_eV": {"initial_state": -1.08, "screening": -0.35}, "alignment_and_images_included_in_r²SCAN_eV": -0.24, "reference_sites_in_r²SCAN": [{"share": 0.5, "neighbours": "4 Hf at 2.14 to 2.25 Å", "Bader_charge_e": -1.35, "shift_from_the_mean_eV": 0.24}, {"share": 0.5, "neighbours": "3 Hf at 2.04 to 2.14 Å", "Bader_charge_e": -1.29, "shift_from_the_mean_eV": -0.24}]}], "structure_in_r²SCAN": {"shape": "One N lies between the sites, with 1 N at 1.24 Å, 3 Hf at 2.19 to 2.60 Å and 6 O at 2.27 to 2.77 Å. One O lies between the sites, with 4 Hf at 2.10 to 2.57 Å, 2 N at 2.31 to 2.65 Å and 3 O at 2.39 to 2.56 Å. One N lies between the sites, with 1 N at 1.24 Å, 6 O at 2.21 to 2.61 Å and 4 Hf at 2.30 to 2.43 Å. A 3-fold site of O is empty, 1.68 Å from the N, 1.08 Å from the O and 1.26 Å from the N. The empty site of O is of kind 2 of 2, which has 3 Hf at 2.04 to 2.14 Å in the perfect crystal.", "largest_force_eV_per_Å": 0.03, "triplet_above_the_closed_shell_at_this_structure_and_k_point_eV": 1.28, "nearest_and_most_shifted_atoms": {"columns": "atom, x, y and z (Å from the defect's middle), Bader charge (e), and initial-state shift (eV; Hf 4f, N 1s and O 1s) from its own site in the perfect crystal, or for one of the defect's own atoms from its reference", "rows": ["N1 0.094 0.581 -1.133 -0.55 +2.89", "O2 -0.632 -1.022 0.848 -1.29 -1.08", "N3 0.713 0.624 -0.057 -0.69 +2.65", "Hf4 -1.708 0.781 0.089 +2.58 -0.28", "Hf5 0.920 -1.762 -0.352 +2.62 -0.14", "Hf6 0.542 0.402 2.228 +2.60 -0.35", "O7 1.709 2.208 1.120 -1.31 -0.47", "Hf8 1.364 0.470 -2.954 +2.61 -0.54", "O9 0.334 -1.288 -2.402 -1.25 -0.40", "O10 -0.859 2.658 -0.520 -1.28 -0.60", "O11 2.143 -0.702 1.328 -1.34 -0.40", "Hf12 3.087 0.895 0.064 +2.62 -0.44", "O13 -0.677 -0.861 3.237 -1.26 -0.47", "O14 -0.276 1.662 -3.350 -1.28 -0.33", "O15 2.124 2.016 -1.619 -1.34 -0.53", "O16 -3.089 -0.630 1.275 -1.33 -0.50", "O17 2.577 -0.625 -1.358 -1.35 -0.62", "O18 -3.444 1.998 1.043 -1.36 -0.51", "O19 4.387 2.368 -0.656 -1.30 -0.48"]}, "references": {"N_O(-1)": "One N lies on a 4-fold site of O, with 4 Hf at 2.10 to 2.17 Å and 4 O at 2.57 to 2.70 Å. The site of O that holds N is of kind 1 of 2, which has 4 Hf at 2.14 to 2.25 Å in the perfect crystal."}, "primitive_cell_Å": ["5.1136 0.0000 -0.0068", "0.0000 5.1816 0.0000", "-0.8647 0.0000 5.2237"], "supercell_matrix": [[-1, 2, -1], [1, 2, 1], [2, -1, -1]], "nearest_image_Å": 12.4}, "run_times": ["r²SCAN relaxation in VASP, with core levels and a triplet's single point, 2 runs (144 to 146 atoms): 472 to 1,205 s each on 16 vCPUs (AMD EPYC).", "r²SCAN relaxation of the perfect cell in VASP, with core levels and Bader charges (144 atoms): 341 s on 16 vCPUs (AMD EPYC).", "r²SCAN single point in VASP, and its Bader charges in critic2, 3 runs (144 to 146 atoms): 212 to 274 s each on 16 vCPUs (AMD EPYC, Intel Xeon).", "r²SCAN single points without a core hole and with each, in VASP, from a semilocal warm-up, 3 runs (144 to 146 atoms): 404 to 891 s each on 16 vCPUs (AMD EPYC, Intel Xeon).", "HSE06 single point without a core hole, in VASP, from a semilocal warm-up, 3 runs (144 to 146 atoms): 1,096 to 2,141 s each on 16 vCPUs (AMD EPYC, Intel Xeon).", "HSE06 single point with a core hole, in VASP, from a semilocal warm-up, 6 runs (144 to 146 atoms): 1,254 to 2,151 s each on 16 vCPUs (AMD EPYC, Intel Xeon).", "PBEsol single points without a core hole and with each, in VASP, from a semilocal warm-up, 3 runs (144 to 146 atoms): 309 to 549 s each on 16 vCPUs (AMD EPYC).", "PBEsol single point without a core hole, in VASP, from a semilocal warm-up (144 atoms): 222 s on 16 vCPUs (AMD EPYC)."]}